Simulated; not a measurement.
{"formula": "SrRhF5", "space_group": "C2/c", "property": "effective masses", "method": {"name": "r²SCAN without spin–orbit coupling or phonons, as the bare bands' conductivity masses, averaged over each edge's carriers at 300 K", "program": "The DFT code and BoltzTraP2 26.3.1"}, "notes": ["A carrier's mass is the harmonic mean over directions.", "The distance to the next band is the least at one k-point, among the states within 0.1 eV of the edge.", "Coordinates of k are in the reciprocal axes of the conventional cell.", "The remaining notes are on the crystal's structure and ground state.", "In our tests on compounds of Rh, Ir, Pd, Pt or Au with oxygen or a halogen, the gap in r²SCAN was typically 30 to 50% narrower than HSE06's, which may itself be too wide."], "caution": "Some of these results are doubtful; see the notes after them.", "structure": {"cell": {"a": 9.442, "b": 6.84, "c": 7.778, "beta": 114.43}, "sites": [["Sr", "4e", 0, 0.4547, 0.25], ["Rh", "4a", 0, 0, 0], ["F", "4e", 0, 0.0783, 0.25], ["F", "8f", 0.0134, 0.2869, 0.9717], ["F", "8f", 0.2267, 0.0245, 0.6172]], "relaxed_in": "r²SCAN", "starting_structure": "a calculated one from the Alexandria database"}, "values": {"electron_mass_mₑ": 1.7, "electron_masses_by_direction_mₑ": {"along c": 0.58, "normal to the bc plane": 33, "along b": 40}, "electron_density_of_states_mass_mₑ": 6.6, "effective_density_of_conduction_states_at_300_K_per_cm3": 4.3e+20, "conduction_bottom_at": "zone-boundary point k = (1, 0, 0)", "distance_to_the_next_conduction_band_eV": 1.33, "hole_mass_mₑ": 7.7, "hole_masses_by_direction_mₑ": {"along c": 3.0, "normal to the bc plane": 29, "along b": 40}, "hole_density_of_states_mass_mₑ": 12, "effective_density_of_valence_states_at_300_K_per_cm3": 9.8e+20, "valence_top_at": "zone-boundary point k = (1, 0, 0)", "distance_to_the_next_valence_band_eV": 0.0}, "ground_state": {"method": "r²SCAN", "program": "dft", "energy_above_hull_meV_per_atom": 48, "magnetic_order": "none"}, "notes_on_the_results": {"notes": ["The gap of these bands, 1.13 eV, is well under HSE06's with spin–orbit coupling, 2.93, but HSE06 can overstate the gaps of such compounds, so either may be the nearer.", "The remaining notes are on the crystal's structure and ground state.", "Another structure of this formula, one built by analogy with a form of SrFeF₅, in space group P2_1/c, lies 46 meV per atom below the crystal."], "on_the_method": {"known_error": "We have no test on bands as narrow as its holes', whose masses depend strongly on the functional, and whose real carriers often hop as small polarons."}}, "run_times": {"this_property": ["r²SCAN single point with band energies, 5 runs (14 atoms, 45 k-points): from 8 s (bands at 72 k-points) to 26 s (bands at 320 k-points) on 16 vCPUs (AMD EPYC), summing to 85 s.", "BoltzTraP2, band interpolation and Boltzmann transport (14 atoms, 5 bands, 585 irreducible k-points): 9 s on 4 vCPUs (AMD EPYC).", "Together these used 23 vCPU-minutes."]}}